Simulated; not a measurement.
{"formula": "YScPd6", "space_group": "P4/mmm", "property": "electric field gradients and quadrupole couplings", "method": {"name": "r²SCAN", "program": "our DFT code", "known_error": "In our tests on 74 crystals, 83 quadrupole couplings of various elements lay typically 10% from the measured ones, and within 25% four times in five, though small ones can be far off."}, "notes": ["The gradients are for atoms at rest. Vzz is the tensor's principal value of largest size. A coupling is the size of eQVzz/h, for the isotope's tabulated quadrupole moment Q (Stone, IAEA, INDC(NDS)-0833, 2021). A site's number counts its element's sites in the structure's order."], "caution": "Some of these results are doubtful; see the notes after them.", "structure": {"cell": {"a": 4.043, "c": 8.043}, "sites": [["Y", "1a", 0, 0, 0], ["Sc", "1b", 0, 0, 0.5], ["Pd", "1c", 0.5, 0.5, 0], ["Pd", "1d", 0.5, 0.5, 0.5], ["Pd", "4i", 0, 0.5, 0.2596]], "relaxed_in": "r²SCAN", "starting_structure": "a calculated one from the Alexandria database"}, "values": {"sites": {"Y": {"Vzz_1e21_V_per_m2": 0.09, "asymmetry": 0.0}, "Sc": {"Vzz_1e21_V_per_m2": -0.14, "asymmetry": 0.0, "Vzz_axis": "along c", "isotope": "45Sc", "quadrupole_coupling_size_MHz": 0.735, "highest_NQR_line_MHz": 0.157}, "Pd1": {"Vzz_1e21_V_per_m2": -11.3, "asymmetry": 0.0, "isotope": "105Pd", "quadrupole_coupling_size_MHz": 180, "highest_NQR_line_MHz": 54.0}, "Pd2": {"Vzz_1e21_V_per_m2": -7.44, "asymmetry": 0.0, "isotope": "105Pd", "quadrupole_coupling_size_MHz": 119, "highest_NQR_line_MHz": 35.6}, "Pd3": {"Vzz_1e21_V_per_m2": -9.55, "asymmetry": 0.0, "isotope": "105Pd", "quadrupole_coupling_size_MHz": 152, "highest_NQR_line_MHz": 45.7}}}, "ground_state": {"method": "r²SCAN", "program": "our DFT code", "energy_above_hull_meV_per_atom": 4, "magnetic_order": "none"}, "notes_on_the_results": {"notes": ["At Sc, a coarser mesh of k-points changes the gradient by 7%.", "The gradient at Pd1, Pd2 and Pd3 is what is left of large parts that cancel. In our repeats of gradients over 0.3 × 10²¹ V/m² that passed our other checks, our DFT code's and VASP's sizes differed by over a quarter at 3 of 36 sites of Pd and 12 of 55 of Pt.", "At Y, Pd1, Pd2 and Pd3, a coarser mesh of k-points may change the gradient by up to a quarter, or by 0.04 × 10²¹ V/m² where it is small."]}, "run_times": {"this_property": ["Our DFT code, r²SCAN single point with electric field gradients (8 atoms, 2,800 k-points): 22 s on 16 vCPUs (Intel Xeon).", "Our DFT code, r²SCAN single point with electric field gradients (8 atoms, 1,440 k-points): 28 s on 4 vCPUs (AMD EPYC).", "Together these used 7.7 vCPU-minutes."]}}